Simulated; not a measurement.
{"material": "amorphous Al₀.₈Hf₀.₂O₁.₆ on monolayer WSe₂", "family": "amorphous insulators on monolayer channels", "design": {"channel": "WSe2", "host": "Al", "guest": "Hf", "share": 0.2, "nitrogen": 0}, "what": "one cell of amorphous Al₀.₈Hf₀.₂O₁.₆", "formula": "Al36Hf9O72", "method": "Quenched from the melt with the learned potential PET-MAD, which also gave the vibrations, and relaxed with its cell in r²SCAN (our DFT code). The gap with vibrations is from one snapshot, so its difference from the gap at rest is noisy. A gap is at Γ. It passes over one filled level for every 20 anions, and up to as many empty ones that are spread over fewer than ten atoms. Our DFT code is version 0.2.0, and VASP is version 6.6.1, in our patched build r10. PET-MAD gives forces in two ways, as the gradient of its energy and by a quicker direct prediction, which needn't agree with it. This cell was quenched with the gradient, and the glasses in the method's own check against measurements with the direct forces. The optical permittivity is from r²SCAN in VASP.", "check_against_measurements": {"summary": "This method failed its check, against 20 barriers for holes by photoemission on MoS₂ and WS₂ of one or more layers. A change of insulator was 1.31 eV off (root mean square), where 0.5 was allowed and predicting no change gives 1.28. The values were 1.0 eV off, and the worst, one each of TiO₂ and ZnO, 2.5 eV. Three changes of channel on silica were 0.95 eV off, against 0.57. Six conduction edges by internal photoemission were from 0.4 eV too low to 1.4 eV too high. These figures are from before hydrogen was tethered to the anions in the melt. The channel's gap, which the barrier for electrons subtracts, is unchecked, as are the density, the permittivity and the bonds.", "properties": {}}, "caveats": ["By our own rule, a cell is partly crystallised if its cations' strongest Bragg peak is over half a perfect crystal's. Glassy ones have 0.15 to 0.4 of it, and some lie between.", "The hybrid's gaps of these glasses can miss those of real films by about 2 eV either way. Silica's is 9.9 eV against a measured 8.9 (Afanas'ev and Stesmans, 2000)."], "quench_ps": 13.8, "partly_crystallised": false, "density_g_cm3": 4.681, "optical_permittivity_zz": 3.151, "gap_ev": {"r2scan": 4.608, "hse06": 5.669, "dielectric_dependent_pbe0": 7.086, "dielectric_dependent_pbe0_with_vibrations": 6.976}, "cations": {"Al": {"anions_around": 4.556, "median_bond_angstrom": 1.805}, "Hf": {"anions_around": 6.333, "median_bond_angstrom": 2.111}}, "largest_force_left_ev_angstrom": 0.032, "structure_from_learned_potential": {"lattice_angstrom": [[11.014, 0.0, 0.0], [0.0, 11.014, 0.0], [0.0, 0.0, 11.014]], "sites_fractional": [["O", 0.8337, 0.4708, 0.7193], ["Al", 0.8588, 0.4116, 0.2112], ["O", 0.35, 0.2784, 0.2352], ["O", 0.2454, 0.51, 0.2516], ["Al", 0.6345, 0.3145, 0.3127], ["O", 0.9852, 0.4967, 0.2602], ["Al", 0.9449, 0.5922, 0.7491], ["O", 0.3783, 0.1724, 0.7763], ["O", 0.8531, 0.2727, 0.1299], ["Al", 0.0823, 0.7097, 0.9367], ["O", 0.684, 0.289, 0.9253], ["O", 0.7795, 0.3822, 0.3432], ["O", 0.6506, 0.0361, 0.056], ["O", 0.382, 0.0489, 0.23], ["O", 0.34, 0.7794, 0.1903], ["O", 0.8972, 0.9703, 0.7537], ["O", 0.9804, 0.1632, 0.3209], ["O", 0.9475, 0.3692, 0.913], ["Al", 0.2026, 0.639, 0.6733], ["Al", 0.0047, 0.2265, 0.4705], ["O", 0.6098, 0.3066, 0.4697], ["O", 0.0676, 0.4607, 0.7439], ["O", 0.4962, 0.8962, 0.4585], ["O", 0.2978, 0.7619, 0.6916], ["O", 0.3791, 0.183, 0.4961], ["Al", 0.7242, 0.6617, 0.4032], ["Hf", 0.2891, 0.1523, 0.9321], ["O", 0.7253, 0.5608, 0.5255], ["Al", 0.4674, 0.5573, 0.7518], ["Al", 0.1222, 0.4113, 0.2524], ["O", 0.0964, 0.7844, 0.5057], ["Al", 0.3783, 0.8462, 0.5729], ["O", 0.5926, 0.6602, 0.3219], ["Al", 0.8134, 0.3499, 0.9955], ["Al", 0.9799, 0.6589, 0.2517], ["O", 0.9469, 0.1952, 0.746], ["O", 0.3056, 0.5257, 0.7309], ["Al", 0.8719, 0.047, 0.37], ["O", 0.5983, 0.8816, 0.2001], ["Hf", 0.2733, 0.148, 0.3491], ["O", 0.7265, 0.7917, 0.5029], ["O", 0.1306, 0.7025, 0.2668], ["O", 0.6063, 0.1751, 0.2376], ["Al", 0.6829, 0.0272, 0.212], ["O", 0.7132, 0.8095, 0.7612], ["Al", 0.4602, 0.1774, 0.1699], ["O", 0.5492, 0.4107, 0.2285], ["Al", 0.647, 0.9298, 0.4833], ["O", 0.5037, 0.3946, 0.6774], ["Al", 0.6202, 0.3635, 0.7896], ["Al", 0.2547, 0.641, 0.1271], ["O", 0.0879, 0.6769, 0.7779], ["O", 0.0575, 0.9429, 0.1428], ["O", 0.9521, 0.9348, 0.4518], ["O", 0.399, 0.552, 0.1053], ["Al", 0.7963, 0.6529, 0.0274], ["Al", 0.2156, 0.4, 0.7601], ["O", 0.8862, 0.7018, 0.6421], ["O", 0.7156, 0.2821, 0.6848], ["O", 0.3126, 0.9726, 0.9683], ["O", 0.5612, 0.4866, 0.8758], ["O", 0.4509, 0.915, 0.7072], ["Al", 0.947, 0.3539, 0.7396], ["Hf", 0.3673, 0.8281, 0.8577], ["O", 0.2083, 0.3315, 0.9043], ["O", 0.9491, 0.0882, 0.9753], ["O", 0.1935, 0.9826, 0.3301], ["Hf", 0.2666, 0.1242, 0.6449], ["O", 0.261, 0.96, 0.5626], ["O", 0.1453, 0.3234, 0.3879], ["Al", 0.0033, 0.0665, 0.8293], ["Al", 0.6297, 0.8629, 0.0383], ["Al", 0.9288, 0.7817, 0.5055], ["O", 0.9532, 0.3547, 0.555], ["O", 0.34, 0.7431, 0.4415], ["O", 0.8559, 0.1499, 0.509], ["O", 0.2205, 0.7633, 0.0058], ["O", 0.8022, 0.4929, 0.0795], ["O", 0.177, 0.5661, 0.523], ["Al", 0.4669, 0.3272, 0.5331], ["Al", 0.1935, 0.6912, 0.4158], ["Al", 0.5139, 0.5872, 0.9973], ["Hf", 0.4758, 0.7905, 0.3082], ["O", 0.1906, 0.1234, 0.099], ["O", 0.5541, 0.6543, 0.6644], ["O", 0.121, 0.1208, 0.5123], ["Hf", 0.2362, 0.9341, 0.1387], ["O", 0.9989, 0.8489, 0.9297], ["O", 0.6544, 0.0769, 0.8178], ["O", 0.0837, 0.3274, 0.1247], ["O", 0.8833, 0.6887, 0.3751], ["O", 0.3792, 0.4229, 0.4367], ["O", 0.1168, 0.5643, 0.0215], ["O", 0.1605, 0.0848, 0.7991], ["Al", 0.1201, 0.9502, 0.4721], ["Al", 0.601, 0.9315, 0.7648], ["Al", 0.9201, 0.892, 0.0764], ["Al", 0.8554, 0.8318, 0.8399], ["O", 0.6363, 0.6841, 0.0391], ["O", 0.4611, 0.1878, 0.0097], ["O", 0.5335, 0.8814, 0.9129], ["O", 0.8794, 0.6569, 0.8858], ["O", 0.4249, 0.6618, 0.8853], ["O", 0.7146, 0.0127, 0.3711], ["O", 0.2293, 0.3168, 0.625], ["Al", 0.3969, 0.4415, 0.246], ["Al", 0.0881, 0.4082, 0.9854], ["O", 0.9062, 0.7246, 0.1286], ["O", 0.851, 0.0076, 0.1966], ["Al", 0.7063, 0.6956, 0.6427], ["Hf", 0.7886, 0.111, 0.6794], ["Al", 0.2303, 0.4167, 0.4949], ["Al", 0.6111, 0.1442, 0.9525], ["Hf", 0.7719, 0.3894, 0.5397], ["Hf", 0.0049, 0.1388, 0.1348], ["O", 0.7843, 0.8542, 0.9904], ["O", 0.6632, 0.9967, 0.6192]]}, "structure_after_r2scan": {"lattice_angstrom": [[10.948, -0.012, 0.175], [-0.012, 10.981, 0.122], [0.175, 0.122, 11.009]], "sites_fractional": [["O", 0.8157, 0.4614, 0.7398], ["Al", 0.8654, 0.411, 0.2077], ["O", 0.3484, 0.2825, 0.235], ["O", 0.2463, 0.5124, 0.2564], ["Al", 0.6348, 0.3122, 0.3086], ["O", 0.9858, 0.5, 0.2612], ["Al", 0.9407, 0.5873, 0.7545], ["O", 0.3793, 0.1744, 0.7707], ["O", 0.8503, 0.271, 0.1302], ["Al", 0.0844, 0.7063, 0.9385], ["O", 0.6892, 0.2915, 0.9201], ["O", 0.7816, 0.3768, 0.3394], ["O", 0.6496, 0.0395, 0.0543], ["O", 0.3801, 0.053, 0.2292], ["O", 0.3467, 0.7821, 0.1892], ["O", 0.9001, 0.9637, 0.7497], ["O", 0.9865, 0.1637, 0.3201], ["O", 0.9497, 0.3612, 0.9159], ["Al", 0.2023, 0.6383, 0.6738], ["Al", 0.0054, 0.2282, 0.4705], ["O", 0.6074, 0.3014, 0.4659], ["O", 0.0586, 0.4581, 0.7386], ["O", 0.4982, 0.8924, 0.4589], ["O", 0.2943, 0.7628, 0.6948], ["O", 0.3785, 0.1882, 0.4947], ["Al", 0.7272, 0.6592, 0.4064], ["Hf", 0.2906, 0.1528, 0.9296], ["O", 0.7282, 0.5551, 0.5285], ["Al", 0.469, 0.5565, 0.75], ["Al", 0.1228, 0.4138, 0.2535], ["O", 0.0932, 0.7855, 0.5058], ["Al", 0.3786, 0.8456, 0.5748], ["O", 0.5972, 0.6574, 0.3259], ["Al", 0.811, 0.3514, 0.9973], ["Al", 0.982, 0.6631, 0.2481], ["O", 0.9436, 0.1889, 0.7502], ["O", 0.3052, 0.5233, 0.7294], ["Al", 0.871, 0.0499, 0.3696], ["O", 0.6023, 0.8827, 0.2028], ["Hf", 0.272, 0.1496, 0.3525], ["O", 0.7302, 0.7899, 0.5038], ["O", 0.1339, 0.7059, 0.2648], ["O", 0.6037, 0.1757, 0.2346], ["Al", 0.683, 0.0302, 0.2108], ["O", 0.7116, 0.806, 0.7632], ["Al", 0.4593, 0.1822, 0.1665], ["O", 0.5523, 0.4111, 0.2246], ["Al", 0.6478, 0.928, 0.4836], ["O", 0.5187, 0.4047, 0.6747], ["Al", 0.65, 0.3844, 0.783], ["Al", 0.26, 0.6459, 0.133], ["O", 0.0854, 0.6703, 0.7809], ["O", 0.0583, 0.9394, 0.1424], ["O", 0.9481, 0.9375, 0.4561], ["O", 0.4015, 0.5543, 0.1071], ["Al", 0.7951, 0.6556, 0.0321], ["Al", 0.2094, 0.3992, 0.7577], ["O", 0.8841, 0.6935, 0.6429], ["O", 0.7167, 0.2747, 0.6787], ["O", 0.3124, 0.9734, 0.9696], ["O", 0.5717, 0.4951, 0.8727], ["O", 0.4483, 0.9169, 0.7081], ["Al", 0.9395, 0.3476, 0.7409], ["Hf", 0.364, 0.8263, 0.8608], ["O", 0.2054, 0.3315, 0.903], ["O", 0.9462, 0.0702, 0.9801], ["O", 0.189, 0.9853, 0.3309], ["Hf", 0.2679, 0.122, 0.645], ["O", 0.2614, 0.9603, 0.5594], ["O", 0.1439, 0.3254, 0.3907], ["Al", 0.0021, 0.0568, 0.8308], ["Al", 0.6295, 0.8669, 0.0384], ["Al", 0.9246, 0.7812, 0.5057], ["O", 0.9493, 0.3536, 0.5589], ["O", 0.3378, 0.7439, 0.4424], ["O", 0.8534, 0.1544, 0.5044], ["O", 0.2221, 0.7592, 0.007], ["O", 0.804, 0.4935, 0.0803], ["O", 0.1761, 0.567, 0.5245], ["Al", 0.468, 0.3323, 0.5375], ["Al", 0.1912, 0.6931, 0.4156], ["Al", 0.5168, 0.5895, 0.9941], ["Hf", 0.4788, 0.7865, 0.3103], ["O", 0.1891, 0.1269, 0.0964], ["O", 0.5491, 0.6619, 0.658], ["O", 0.1193, 0.1209, 0.5156], ["Hf", 0.2368, 0.9371, 0.1438], ["O", 0.0029, 0.8463, 0.9229], ["O", 0.6558, 0.0725, 0.8173], ["O", 0.0795, 0.3295, 0.1301], ["O", 0.8865, 0.6906, 0.375], ["O", 0.3818, 0.4271, 0.4369], ["O", 0.1104, 0.5614, 0.0215], ["O", 0.1599, 0.0836, 0.8015], ["Al", 0.1171, 0.9514, 0.4756], ["Al", 0.5988, 0.9287, 0.7656], ["Al", 0.924, 0.9032, 0.0641], ["Al", 0.855, 0.8261, 0.8383], ["O", 0.6348, 0.6869, 0.0423], ["O", 0.4608, 0.1914, 0.0061], ["O", 0.5303, 0.8791, 0.9159], ["O", 0.8717, 0.6562, 0.8861], ["O", 0.4229, 0.6586, 0.8834], ["O", 0.7125, 0.0173, 0.3711], ["O", 0.2274, 0.3166, 0.6248], ["Al", 0.3996, 0.4436, 0.2474], ["Al", 0.086, 0.4071, 0.9873], ["O", 0.9078, 0.7257, 0.1253], ["O", 0.8519, 0.0136, 0.1977], ["Al", 0.7052, 0.6946, 0.6456], ["Hf", 0.7895, 0.1054, 0.6781], ["Al", 0.23, 0.4182, 0.4939], ["Al", 0.6118, 0.1478, 0.9474], ["Hf", 0.7683, 0.3806, 0.531], ["Hf", 0.0028, 0.14, 0.1344], ["O", 0.7856, 0.8567, 0.9889], ["O", 0.6645, 0.9921, 0.6187]]}, "run_times": ["r²SCAN and HSE06 on the channel in our DFT code, 2 runs (3 to 12 atoms): 24 to 45 s each on 16 vCPUs (AMD EPYC, Intel Xeon).", "melt and quench of the film with PET-MAD, 16 runs (155 atoms): 2,540 to 5,944 s each on 4 vCPUs (AMD EPYC).", "relaxation of the sheet on the film with PET-MAD and D3, 16 runs (191 atoms): 163 to 2,633 s each on 4 vCPUs (AMD EPYC, Intel Xeon).", "r²SCAN+rVV10 relaxation of the stack in our DFT code, 16 runs (191 atoms): 76 to 162 s each on 16 vCPUs (AMD EPYC, Intel Xeon).", "melt, quench and vibrations of the glass with PET-MAD, on its energy's gradient, 6 runs (117 atoms): 4,605 to 6,360 s each on 4 vCPUs (AMD EPYC).", "r²SCAN relaxation of the glass in our DFT code, 6 runs (117 atoms): 74 to 332 s each on 16 vCPUs (AMD EPYC).", "levels of the glass in our DFT code, once with HSE06 and twice with dielectric-dependent PBE0, 6 runs (117 atoms): 200 to 386 s each on 16 vCPUs (AMD EPYC)."]}